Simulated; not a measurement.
{"property": "hyperfine couplings of a paramagnetic defect, as ESR and ENDOR would see them", "host": "rutile GeO₂", "formula": "GeO2", "defect": "Al on a site of Ge next to Al on a site of Ge", "symbol": "Al_Ge–Al_Ge", "charge": 0, "spin_S": "1", "method": "Every coupling is calculated by DFT, and not measured, in the plane-wave PAW program VASP 6.6.1 (a patched build), with the tensors as in Szász, Hornos, Marsman and Gali (Phys. Rev. B 88, 075202). Each is under its method's name: the screened hybrid HSE06; DD-PBE0, an unscreened hybrid with a share of 1/ε∞ = 0.249 of exact exchange (with ε∞ from r²SCAN in our DFT code); the meta-GGA r²SCAN; or the GGA PBEsol. With less exact exchange a trapped carrier tends to spread further. The cell has 144 sites, on r²SCAN's lattice from our DFT code, with the Γ point alone, a cutoff of 400 eV and the PAW files Al_GW, Ge_d_GW and O. The starting structure and the spin came from an earlier search over sites, shapes and spins, in r²SCAN and HSE06 in our DFT code. HSE06 relaxed it at that spin, aiming at forces under 0.05 eV/Å. Each method was then made self-consistent at that one structure and spin, from HSE06's orbitals. The contact term includes VASP's perturbative term for the core's polarisation at O, which VASP finds with a GGA's potential in every method. It leaves out the frozen core's polarisation at Al and Ge. No zero-field splitting is given, since this method can't give one for spins on heavier atoms or on separate anions. The calculation is scalar-relativistic, with no spin–orbit coupling, and so has no g shift and no orbital term. It has no vibrations either. Nuclear spins, moments and abundances are from EasySpin's table, after Stone (IAEA INDC(NDS)-0658 and 0650).", "lab_check": "For nuclei other than transition-metal guests' own, the method passed its check against 73 measured couplings of 45 centres: HSE06's median error in a coupling's size was 7%, with 65 within 30%. DD-PBE0's was 7%, r²SCAN's 10% and PBEsol's 19%. HSE06's median error in 16 measured quadrupole couplings' sizes was 8%, and 58 of 71 centres had the point group of their source's model. Signs weren't checked, and many of the measured values were read from abstracts or from others' tables. Another 8 measured centres have no finished calculation.", "known_error": "In tests in HSE06 on a few centres, the largest coupling of the atom with the most spin changed by up to 7% in a cell twice as large (5 centres, in SiC, AlN, Si₃N₄ and HfO₂), by up to 3% with a higher cutoff and finer grids (9 centres), and by under 1% when relaxed further (10). In the first two of those tests, weaker couplings changed by up to 11% and 6%. All of those were at the Γ point. For five more centres in smaller cells of InGaZnO₄, In₂O₃ and ZnO, three of them at a mean-value point, the higher cutoff and finer grids changed none by over 4%. In narrower gaps the spin reaches further, and the errors are larger: for Se⁺ in Si, in PBEsol, 512 sites on a mesh changed the nearest Si's coupling by about 20%, and a weaker one by over a factor of two. Each PAW file was tested on a few small radicals or free ions, against all-electron X2C in PySCF in the same functional, with the coupling's operator by our own code. Each isotope below has VASP's error in a for the worst test with s-like spin, and for the worst with pure p or d spin, whose a comes from polarisation alone, where there was such a test. Those errors are percentages of the all-electron HSE06 value, and a positive one lies on the side away from zero. With p or d spin, much of r²SCAN's and PBEsol's difference from HSE06 in a is this error in the core's treatment, so b and the atoms' spins compare the functionals more fairly. The field gradients weren't tested in that way. Quadrupole couplings of B, Zn, Ga, Ge and In may be somewhat off. Searching 61 defects again, with three times the random moves, found a lower state at 7 of their 183 stable charges (4%).", "definitions": "Couplings are for H = S·A·I, with the state's whole spin S, and include the sign of the isotope's magnetic moment. The isotropic part a is the contact term. The axial part b is half of the dipolar principal value of largest size, so an axial tensor has a + 2b along its axis and a − b across it. At g = 2, 28.0 MHz splits a line by 1 mT. Vzz is the electric field gradient's principal value of largest size, and η is |Vxx − Vyy|/|Vzz|. In the methods other than HSE06, b and Vzz are from the principal values whose axes lie nearest to HSE06's. An atom's spin is the net spin, in electrons, of all the space that is nearer to it than to any other atom, so a vacancy's is shared among its neighbours. The parts by angular momentum are those within its PAW sphere, which misses much of a diffuse orbital and can take in some of a neighbour's. Places are in Å from the defect's middle. They and the axes are in the Cartesian frame of the primitive cell below. A small v is a vacancy.", "notes": ["In PBEsol a level is partly filled, or a filled one lies above an empty one, so there the state isn't a gapped ground state at this spin.", "The quadrupole coupling of Al may be somewhat too small, through its PAW file."], "structure_in_HSE06": {"in_words": "One Al lies on a 6-fold site of Ge, with 6 O at 1.82 to 1.98 Å. One Al lies on a 6-fold site of Ge, with 6 O at 1.85 to 2.02 Å. Those two atoms are 3.68 Å apart.", "atoms_as_element_x_y_z_spin": ["Al -1.20 1.20 -0.71 -0.01", "Al 1.20 -1.20 0.71 -0.01", "O -1.96 1.96 0.75 0.00", "O -1.96 1.96 -2.19 0.01", "O 2.50 -2.50 0.71 0.00", "O 1.97 -0.26 2.14 0.02", "O 0.26 -1.97 2.14 0.02", "O 1.96 -0.26 -0.73 0.03", "O 0.26 -1.96 -0.73 0.03", "O 0.26 2.41 -0.72 0.05", "O -2.41 -0.26 -0.72 0.05", "O -0.23 0.23 0.71 0.84", "O -0.24 0.24 -2.15 0.82"]}, "spin_on_all_atoms_by_element": {"HSE06": {"Al": -0.02, "Ge": -0.03, "O": 2.05}, "DD-PBE0": {"Al": -0.02, "Ge": -0.03, "O": 2.05}, "r²SCAN": {"Al": -0.02, "Ge": -0.05, "O": 2.07}, "PBEsol": {"Al": -0.01, "Ge": -0.05, "O": 2.06}}, "isotopes": {"²⁷Al": {"I": "5/2", "γ/2π_MHz/T": 11.103, "Q_barn": 0.1466, "natural_abundance_percent": 100.0, "tests_on_radicals": {"with s-like spin": {"all_electron_a_in_HSE06_MHz": 640, "VASP's_error_percent": {"HSE06": -1, "r²SCAN": -5, "PBEsol": 0}}, "with pure p spin": {"all_electron_a_in_HSE06_MHz": -118, "VASP's_error_percent": {"HSE06": 4, "r²SCAN": 11, "PBEsol": -4}}, "VASP's_error_in_b_in_HSE06_percent": 0}}, "¹⁷O": {"I": "5/2", "γ/2π_MHz/T": -5.774, "Q_barn": -0.0256, "natural_abundance_percent": 0.038, "tests_on_radicals": {"with s-like spin": {"all_electron_a_in_HSE06_MHz": -275, "VASP's_error_percent": {"HSE06": 3, "r²SCAN": 15, "PBEsol": 6}}, "with pure p spin": {"all_electron_a_in_HSE06_MHz": -58.8, "VASP's_error_percent": {"HSE06": 5, "r²SCAN": 69, "PBEsol": 19}}, "VASP's_error_in_b_in_HSE06_percent": 2}}, "⁷³Ge": {"I": "9/2", "γ/2π_MHz/T": -1.49, "Q_barn": -0.19, "natural_abundance_percent": 7.73, "tests_on_radicals": {"with s-like spin": {"all_electron_a_in_HSE06_MHz": -209, "VASP's_error_percent": {"HSE06": -3, "r²SCAN": -4, "PBEsol": 0}}, "with pure p spin": {"all_electron_a_in_HSE06_MHz": -60.2, "VASP's_error_percent": {"HSE06": -12, "r²SCAN": -18, "PBEsol": 1}}, "VASP's_error_in_b_in_HSE06_percent": -1}}}, "about_the_shells": "No symmetry was imposed on the runs. The approximate point group has those of the crystal's operations that keep the nearby atoms within 0.07 Å (0.2 Å in a flexible network, if its bonds match), and the main spins and their couplings within 15%, in HSE06 or on a mesh if one was run. Spins and tensors are averaged over it, since the supercell and its k-point often have less symmetry than the defect. Where they split like nuclei by more than that, the group found is too low. A shell is the nuclei of one element that lie about as far from the defect's middle and whose principal values match within about 5% of the largest, by symmetry or by chance. Its values are their mean, and its place, neighbours and axis are those of one of them. Only the defect's own atoms, those with the most spin and the most strongly coupled are given, and none that lies nearly as close to the defect's image in the next cell. The values are for one frozen structure, whose spin can be gathered on fewer atoms than ESR finds. A real centre that hops or tunnels between like distortions shows their average, and one on another of the host's sites may differ.", "approximate_point_group": "Cs", "shells": [{"nucleus": "²⁷Al", "count": 1, "role": "the defect's own", "place_Å": "-1.20 1.20 -0.71", "from_the_nearest_atom_with_the_most_spin_Å": 1.98, "neighbours": "6 O at 1.82 to 1.98 Å", "spin_on_each_atom": {"HSE06": -0.013, "DD-PBE0": -0.012, "r²SCAN": -0.012, "PBEsol": -0.007}, "spin_in_its_sphere_in_HSE06": {"s": -0.003, "p": -0.007, "d": -0.003}, "isotropic_a_MHz": {"HSE06": -14.4, "DD-PBE0": -14.3, "r²SCAN": -12.6, "PBEsol": -10.2}, "axial_b_MHz": {"HSE06": -0.48, "DD-PBE0": -0.49, "r²SCAN": -0.3, "PBEsol": -0.19}, "principal_values_in_HSE06_MHz": [-15.3, -14.4, -13.4], "quadrupole_coupling_eQVzz/h_MHz": {"HSE06": 4.45, "DD-PBE0": 4.46, "r²SCAN": 3.54, "PBEsol": 3.06}, "η_in_HSE06": 0.87}, {"nucleus": "²⁷Al", "count": 1, "role": "the defect's own", "place_Å": "1.20 -1.20 0.71", "from_the_nearest_atom_with_the_most_spin_Å": 2.02, "neighbours": "6 O at 1.85 to 2.02 Å", "spin_on_each_atom": {"HSE06": -0.007, "DD-PBE0": -0.007, "r²SCAN": -0.008, "PBEsol": -0.005}, "spin_in_its_sphere_in_HSE06": {"s": -0.002, "p": -0.003, "d": -0.002}, "isotropic_a_MHz": {"HSE06": -6.85, "DD-PBE0": -6.82, "r²SCAN": -7.32, "PBEsol": -6.31}, "axial_b_MHz": {"HSE06": 0.51, "DD-PBE0": 0.52, "r²SCAN": 0.37, "PBEsol": 0.24}, "principal_values_in_HSE06_MHz": [-7.55, -7.18, -5.82], "axis_of_b_in_HSE06": "-0.69 0.69 -0.22", "quadrupole_coupling_eQVzz/h_MHz": {"HSE06": -5.06, "DD-PBE0": -5.06, "r²SCAN": -4.54, "PBEsol": -4.4}, "η_in_HSE06": 0.86}, {"nucleus": "¹⁷O", "count": 1, "role": "the one with the most spin in HSE06", "place_Å": "-0.23 0.23 0.71", "neighbours": "1 Ge at 1.97 Å and 2 Al at 1.98 to 2.02 Å", "spin_on_each_atom": {"HSE06": 0.842, "DD-PBE0": 0.843, "r²SCAN": 0.722, "PBEsol": 0.51}, "spin_in_its_sphere_in_HSE06": {"s": 0.013, "p": 0.683}, "isotropic_a_MHz": {"HSE06": -27.1, "DD-PBE0": -27.0, "r²SCAN": -45.5, "PBEsol": -10.3}, "core's_part_of_a_in_HSE06_MHz": 54.4, "axial_b_MHz": {"HSE06": -63.9, "DD-PBE0": -64.1, "r²SCAN": -55.4, "PBEsol": -38.0}, "principal_values_in_HSE06_MHz": [-155, 37.7, 35.9], "axis_of_b_in_HSE06": "0.71 0.71 0.00", "quadrupole_coupling_eQVzz/h_MHz": {"HSE06": -12.7, "DD-PBE0": -12.7, "r²SCAN": -10.1, "PBEsol": -4.94}, "η_in_HSE06": 0.26}, {"nucleus": "¹⁷O", "count": 1, "place_Å": "-0.24 0.24 -2.15", "from_the_nearest_atom_with_the_most_spin_Å": 2.86, "neighbours": "1 Al at 1.98 Å and 2 Ge at 1.98 to 2.04 Å", "spin_on_each_atom": {"HSE06": 0.818, "DD-PBE0": 0.821, "r²SCAN": 0.546, "PBEsol": 0.403}, "spin_in_its_sphere_in_HSE06": {"s": 0.013, "p": 0.668}, "isotropic_a_MHz": {"HSE06": -27.4, "DD-PBE0": -27.1, "r²SCAN": -32.7, "PBEsol": -8.18}, "core's_part_of_a_in_HSE06_MHz": 53.4, "axial_b_MHz": {"HSE06": -62.4, "DD-PBE0": -62.6, "r²SCAN": -41.9, "PBEsol": -29.9}, "principal_values_in_HSE06_MHz": [-152, 35.7, 34.4], "axis_of_b_in_HSE06": "0.71 0.71 0.00", "quadrupole_coupling_eQVzz/h_MHz": {"HSE06": -11.7, "DD-PBE0": -11.8, "r²SCAN": -5.34, "PBEsol": -1.82}, "η_in_HSE06": 0.31}, {"nucleus": "¹⁷O", "count": 2, "place_Å": "-2.41 -0.26 -0.72", "from_the_nearest_atom_with_the_most_spin_Å": 2.65, "neighbours": "2 Ge at 1.88 Å and 1 Al at 1.89 Å", "spin_on_each_atom": {"HSE06": 0.048, "DD-PBE0": 0.048, "r²SCAN": 0.058, "PBEsol": 0.06}, "spin_in_its_sphere_in_HSE06": {"s": 0.001, "p": 0.044}, "isotropic_a_MHz": {"HSE06": -4.12, "DD-PBE0": -4.1, "r²SCAN": -4.08, "PBEsol": -2.54}, "core's_part_of_a_in_HSE06_MHz": 3.65, "axial_b_MHz": {"HSE06": -3.37, "DD-PBE0": -3.35, "r²SCAN": -3.89, "PBEsol": -3.94}, "principal_values_in_HSE06_MHz": [-10.9, -2.11, 0.59], "axis_of_b_in_HSE06": "0.98 -0.17 -0.04", "quadrupole_coupling_eQVzz/h_MHz": {"HSE06": 6.69, "DD-PBE0": 6.68, "r²SCAN": 6.21, "PBEsol": 6.11}, "η_in_HSE06": 0.28}, {"nucleus": "¹⁷O", "count": 2, "place_Å": "0.26 -1.96 -0.73", "from_the_nearest_atom_with_the_most_spin_Å": 2.67, "neighbours": "2 Ge at 1.85 to 1.89 Å and 1 Al at 1.89 Å", "spin_on_each_atom": {"HSE06": 0.034, "DD-PBE0": 0.034, "r²SCAN": 0.051, "PBEsol": 0.055}, "spin_in_its_sphere_in_HSE06": {"s": 0.001, "p": 0.032}, "isotropic_a_MHz": {"HSE06": -1.83, "DD-PBE0": -1.81, "r²SCAN": -2.77, "PBEsol": -1.43}, "core's_part_of_a_in_HSE06_MHz": 2.65, "axial_b_MHz": {"HSE06": -2.55, "DD-PBE0": -2.52, "r²SCAN": -3.6, "PBEsol": -3.89}, "principal_values_in_HSE06_MHz": [-6.92, 1.7, -0.27], "axis_of_b_in_HSE06": "-0.48 0.88 -0.06", "quadrupole_coupling_eQVzz/h_MHz": {"HSE06": 6.09, "DD-PBE0": 6.08, "r²SCAN": 5.64, "PBEsol": 5.57}, "η_in_HSE06": 0.79}, {"nucleus": "¹⁷O", "count": 2, "place_Å": "0.26 2.41 -3.58", "from_the_nearest_atom_with_the_most_spin_Å": 4.84, "neighbours": "3 Ge at 1.89 to 1.90 Å", "spin_on_each_atom": {"HSE06": 0.026, "DD-PBE0": 0.025, "r²SCAN": 0.037, "PBEsol": 0.035}, "spin_in_its_sphere_in_HSE06": {"s": 0.001, "p": 0.024}, "isotropic_a_MHz": {"HSE06": -1.46, "DD-PBE0": -1.45, "r²SCAN": -1.95, "PBEsol": -0.71}, "core's_part_of_a_in_HSE06_MHz": 1.98, "axial_b_MHz": {"HSE06": -2.53, "DD-PBE0": -2.51, "r²SCAN": -3.28, "PBEsol": -2.71}, "principal_values_in_HSE06_MHz": [-6.52, 1.24, 0.9], "axis_of_b_in_HSE06": "-0.17 0.92 -0.36", "quadrupole_coupling_eQVzz/h_MHz": {"HSE06": 7.71, "DD-PBE0": 7.7, "r²SCAN": 7.13, "PBEsol": 7.14}, "η_in_HSE06": 0.18}, {"nucleus": "⁷³Ge", "count": 1, "place_Å": "-1.15 1.15 2.19", "from_the_nearest_atom_with_the_most_spin_Å": 1.97, "neighbours": "6 O at 1.83 to 1.97 Å", "spin_on_each_atom": {"HSE06": -0.008, "DD-PBE0": -0.008, "r²SCAN": -0.009, "PBEsol": -0.006}, "spin_in_its_sphere_in_HSE06": {"s": -0.003, "p": -0.007, "d": -0.002}, "isotropic_a_MHz": {"HSE06": 4.18, "DD-PBE0": 4.12, "r²SCAN": 4.59, "PBEsol": 4.79}, "axial_b_MHz": {"HSE06": 0.15, "DD-PBE0": 0.15, "r²SCAN": 0.16, "PBEsol": 0.11}, "principal_values_in_HSE06_MHz": [4.48, 4.12, 3.93], "axis_of_b_in_HSE06": "-0.57 0.57 0.59", "quadrupole_coupling_eQVzz/h_MHz": {"HSE06": 20.6, "DD-PBE0": 20.6, "r²SCAN": 18.0, "PBEsol": 16.3}, "η_in_HSE06": 0.03}], "agreement_between_methods": {"about": "Each is against HSE06. The overlap is 1 − Σ|s − s′|/Σ(|s| + |s′|) over all atoms, and is 1 where their spins are the same. The counts and the mean are over the shells above that have a principal value of 5 MHz or more in HSE06, and the mean is of the changes' sizes, in the principal value whose axis lies nearest to that of HSE06's largest. DD-PBE0 has nearly HSE06's share of exact exchange in this host, so their agreement is little test.", "DD-PBE0": {"overlap_of_the_atoms'_spins": 1.0, "shells_with_the_same_sign_of_a": "7 of 7", "same_strongest_shell": true, "mean_change_in_the_largest_principal_value_percent": 0}, "r²SCAN": {"overlap_of_the_atoms'_spins": 0.81, "shells_with_the_same_sign_of_a": "7 of 7", "same_strongest_shell": true, "mean_change_in_the_largest_principal_value_percent": 18}, "PBEsol": {"overlap_of_the_atoms'_spins": 0.64, "shells_with_the_same_sign_of_a": "7 of 7", "same_strongest_shell": true, "mean_change_in_the_largest_principal_value_percent": 27}}, "host_crystal": {"space_group": "P4_2/mnm", "primitive_cell_Å": ["0.0000 0.0000 2.8701", "4.4116 0.0000 0.0000", "0.0000 4.4116 0.0000"], "supercell_matrix": [[3, 0, 2], [-3, 2, 0], [-3, 0, 2]], "nearest_image_Å": 12.3}, "run_times": ["a rough start in PBEsol or PBEsol+U, an HSE06 relaxation, and the couplings in HSE06 and then in the three other methods, in VASP (144 atoms): 5,627 s on 16 vCPUs (AMD EPYC)."]}